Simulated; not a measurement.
{"formula": "HfTe2", "space_group": "P-3m1", "property": "relaxed structure and ground state", "method": {"name": "AM05", "program": "VASP 6.6.1", "in_general": "The crystal is relaxed with density functional theory in VASP, a plane-wave PAW code, using AM05, a GGA functional, with spin. DFT starts from a learned potential's guess (PET-MAD or PET-OMat) where that lies near the starting structure, and from the starting structure too where the guess goes far. A few collinear magnetic orders are tried wherever a moment survives, and the relaxation keeps the starting symmetry unless such an order lowers it. All this is at 0 K, for perfectly ordered crystals, without zero-point energy, spin–orbit coupling, a Hubbard U or long-range dispersion forces. VASP gives the energies, forces and stresses, and our own optimiser moves the atoms and the cell, with the stress corrected for the finite cutoff."}, "values": {"volume_Å3_per_atom": 29.88, "density_g_per_cm3": 8.03, "formation_energy_eV_per_atom": -0.798, "band_gap_eV": 0.0, "magnetic_order": "none"}, "structure": {"cell": {"a": 3.877, "c": 6.884}, "sites": [["Hf", "1a", 0, 0, 0], ["Te", "2d", "1/3", "2/3", 0.259]], "relaxed_in": "AM05", "starting_structure": "a calculated one from the Materials Project", "before_relaxation": {"space_group": "P-3m1", "cell": {"a": 3.992, "c": 7.032}, "sites": [["Hf", "1a", 0, 0, 0], ["Te", "2d", "1/3", "2/3", 0.2473]]}}, "notes_on_the_results": {"notes": ["Relaxed HfTe₂: space group P-3m1, 3 atoms in the primitive cell, 29.88 Å³ per atom, 8.03 g/cm³", "Neighbours: Hf has 6 Te at 2.86 Å [HfTe₆ octahedron, angles 85 to 95°]. Te has 3 Hf at 2.86 Å. The shortest Hf–Hf distance is 3.88 Å.", "The strongest bonds, judged by their lengths, form layers, and the shortest contact between those is Te–Te at 4.00 Å.", "Formation energy: −0.798 eV per atom, from hcp Hf (space group P6_3/mmc) and trigonal Te (space group P3_121).", "Magnetism: no moments. No lower state came from starting with parallel spins.", "Band gap (AM05): none, so it is a metal. Its electrons could fill whole bands, but these overlap the next by at least 0.88 eV. The density of states at the Fermi level, averaged over about 0.1 eV, is 0.30 per eV per atom."]}, "run_times": {"this_calculation": ["VASP, AM05 single point, 3 runs (3 atoms, light settings): from 17 s (75 k-points, spin-polarised) to 19 s (320 k-points) on 16 vCPUs (AMD EPYC), summing to 54 s.", "The learned potential PET-OMat, finite-difference Hessian to precondition DFT's relaxation, 2 runs (3 atoms): 11 to 12 s each on 4 vCPUs (AMD EPYC).", "VASP, AM05 relaxation, 2 runs (3 atoms): 96 s (243 k-points, 6 steps) and 1.8 min (1,536 k-points, 3 steps) on 16 vCPUs (AMD EPYC).", "VASP, AM05 single point with band energies (3 atoms, 576 k-points, bands at 161 k-points): 37 s on 16 vCPUs (AMD EPYC).", "Together these used 80 vCPU-minutes."]}}